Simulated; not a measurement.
{"case": "Na as an interstitial at the interface of Ge on Si(110)", "method": "The results below are calculated by density functional theory, and not measured. Each follows the name of its functional. The learned potential PET-MAD relaxed 120 starting structures. From its lowest, the roomiest holes and displacements of the best, r²SCAN in our DFT code (PAW, 500 eV, Gaussian smearing of 0.1 eV) relaxed 28 to 0.02 eV/Å on a shifted 3×3 k-mesh, and gave the listed sites' values on 9×6. The cell keeps the clean superlattice's size. HSE06, also in our DFT code, ran on the whole cell at r²SCAN's structures. Its value is its difference from r²SCAN on 3×3, added to r²SCAN's. Taking that on 2×2 instead moves the energies and shifts that are given by up to 0.01 eV. Band edges are the bulk crystal's in the same functional, placed in the cell by the potential at its atoms. For the lower density, only each region's lowest site, and any undistorted rival of a distorted one, were relaxed again by r²SCAN in a wider cell, with spin where they had it and values on 4×4. The meshes leave a change of under about 0.03 eV between the densities unresolved. A site has spin only where a moment is given. Nothing has spin–orbit coupling.", "check_against_measurements": "Eight partition energies, of B, P and As between Si or Ge and SiGe and of Be and Zn at junctions on GaAs and InP, were compared with values worked out from measured concentrations, after scaling to the measured alloy where that differed. r²SCAN had the preferred side right in all eight and missed them by 0.05 eV (root mean square), and HSE06 by 0.07 eV, against 0.12 eV for guessing no preference. Arsenic was tested only against Ge, and the values on Si are means over two ordered alloys, of which that with 25% Ge gave P no preference. No measurement tested the segregation energies to the interface itself, the shifts, the offsets, any interstitial, any other dopant or host, or any other sort of junction.", "numerical_checks": "In 13 cases at such junctions, r²SCAN single points in VASP came within 0.02 eV of our DFT code's for one segregation energy each and any shift, and a finer k-mesh moved those by up to 0.02 eV. A longer search found no lower site for that energy. In eight more, with Li, Na, Cu, Br, Tl, Pb, Sc and Cd, r²SCAN in VASP came within 0.03 eV.", "limits": "This is one ordered interface at 0 K, with one dopant atom in each cell. It has no steps, dislocations, vacancies, clusters or second phases, which can dominate a real sample, and nothing tests whether so much of the dopant would dissolve.", "interface": "Calculated figures here are r²SCAN's, unless another method is named. The cell is a coherent (110) superlattice of 27 Å of Si and 29 Å of Ge, in the diamond structure, at r²SCAN's lattice constant of Si (a = 5.444 Å). The Ge is compressed by 4.1% in the plane. In r²SCAN the clean cell has a gap of only 0.04 eV on a k-mesh through Γ, so a small shift of the bands can move charge between the layers. The strained Ge's own valence and conduction bands overlap slightly in r²SCAN. The atoms and the period were relaxed in r²SCAN from the ideal lattice's sites. No intermixed or stepped interface was tried, and there are no dislocations.", "definitions": "The segregation energy is that of the cell with Na on the lowest site found at the interface, less that with it on the lowest found in one side's interior, both as an interstitial. It is negative where the dopant prefers the interface, which reaches from about 3.9 Å under the boundary to 4.1 Å over it. The boundary is the height at which Si, below, meets Ge. The energies in sites count from that lowest site at the interface. Every cell is neutral and has one dopant, so in an interior too the dopants form a sheet. Its carriers can pass to the other side, 1 to 2 nm away, so that reference isn't a bulk crystal's at a set Fermi level. The shift is the rise that the dopant gives to the bands of Ge against those of Si, from the electrostatic potential at each side's deep atoms, followed along its slope to the boundary. Only one of the cell's two interfaces is doped. An offset is the edge of Ge less that of Si. Na was also tried in place of Ge or Si, with DFT only where the potential put that near the lowest. Sites that replace different atoms are compared at the chemical potentials that the crystals Si and Ge set.", "dopant_density_in_1e14_per_cm2": 1.59, "segregation_energy_eV": {"from the interior of Si": {"r2SCAN": -0.36, "HSE06": -0.35}, "from the interior of Ge": {"r2SCAN": 0.01, "HSE06": 0.02}}, "band_offset_shift_eV": {"r2SCAN": null, "HSE06": null}, "lowest_site_at_the_interface": {"relaxed_in": "r2SCAN", "place": "the interface", "sort": "as an interstitial", "height_over_the_boundary_A": 3.0, "neighbours": "10 Ge at 2.53 to 2.90 Å"}, "partition_energy_eV": {"inside Ge less inside Si": {"r2SCAN": -0.37, "HSE06": -0.36}}, "band_offsets_eV": {"r2SCAN": {"clean": {"valence": 0.85, "conduction": 0.02}}, "HSE06": {"clean": {"valence": 0.9, "conduction": -0.02}}}, "at_a_lower_density_in_r2SCAN": {"dopant_density_in_1e14_per_cm2": 0.8, "segregation_energy_eV": {"from the interior of Si": -0.43, "from the interior of Ge": -0.01}, "band_offset_shift_eV": null, "neighbours_at_the_interface": "10 Ge at 2.55 to 2.87 Å"}, "sites": [{"relaxed_in": "r2SCAN", "place": "the interior of Si", "sort": "as an interstitial", "height_over_the_boundary_A": -14.4, "neighbours": "10 Si at 2.50 to 2.79 Å", "counts_as_the_interface": false, "energy_eV": {"r2SCAN": 0.36, "HSE06": 0.35}}, {"relaxed_in": "r2SCAN", "place": "the interface", "sort": "as an interstitial", "height_over_the_boundary_A": -2.9, "neighbours": "10 Si at 2.50 to 2.79 Å", "counts_as_the_interface": true, "energy_eV": {"r2SCAN": 0.44}, "band_offset_shift_eV": {"r2SCAN": null}}, {"relaxed_in": "r2SCAN", "place": "the interface", "sort": "as an interstitial", "height_over_the_boundary_A": -0.9, "neighbours": "7 Si at 2.51 to 2.82 Å and 3 Ge at 2.54 to 2.79 Å", "counts_as_the_interface": true, "energy_eV": {"r2SCAN": 0.29}, "band_offset_shift_eV": {"r2SCAN": null}}, {"relaxed_in": "r2SCAN", "place": "the interface", "sort": "as an interstitial", "height_over_the_boundary_A": 1.1, "neighbours": "7 Ge at 2.52 to 2.86 Å and 3 Si at 2.58 to 2.89 Å", "counts_as_the_interface": true, "energy_eV": {"r2SCAN": 0.15, "HSE06": 0.15}, "band_offset_shift_eV": {"r2SCAN": null, "HSE06": null}}, {"relaxed_in": "r2SCAN", "place": "the interface", "sort": "as an interstitial", "height_over_the_boundary_A": 3.0, "neighbours": "10 Ge at 2.53 to 2.90 Å", "counts_as_the_interface": true, "energy_eV": {"r2SCAN": 0.0, "HSE06": 0.0}, "band_offset_shift_eV": {"r2SCAN": null, "HSE06": null}}, {"relaxed_in": "r2SCAN", "place": "the interior of Ge", "sort": "as an interstitial", "height_over_the_boundary_A": 13.3, "neighbours": "10 Ge at 2.53 to 2.89 Å", "counts_as_the_interface": false, "energy_eV": {"r2SCAN": -0.01, "HSE06": -0.02}}], "change_in_an_electrons_potential_energy": {"about": "In r²SCAN, with the dopant on that lowest site: the median over the other atoms in slices of 4 Å, against the deep atoms of Si.", "height_over_the_boundary_A": [-25, -21, -17, -13, -10, -6, -2, 2, 6, 10, 14, 18, 23, 27], "eV": [0.0, 0.01, 0.02, 0.01, -0.02, -0.1, -0.25, -0.47, -0.39, -0.22, -0.12, -0.07, -0.04, -0.02]}, "why_null": ["For r²SCAN's shift, HSE06's shift, the lower density's shift and a shift in sites: the doped cell has a partly filled band or bent bands, so that the shift depends on where it's read."], "structures": {"about": "Cartesian positions in Å, both relaxed in r²SCAN. The doped one has the lowest site at the interface, and began with the dopant in a hole of the clean one. Atoms count from 1.", "cell": [[6.668, 0.0, 0.0], [0.0, 9.4299, 0.0], [0.0, 0.0, 55.6069]], "boundary_z": 26.69, "clean": ["Si -0.008 0.008 0.714", "Si 2.214 3.151 0.714", "Si 4.436 6.295 0.714", "Si 4.455 8.639 0.714", "Si 0.010 2.352 0.714", "Si 2.232 5.495 0.714", "Si 1.113 8.643 2.623", "Si 3.336 2.357 2.623", "Si 5.559 5.500 2.623", "Si 3.331 0.003 2.623", "Si 5.554 3.147 2.623", "Si 1.109 6.290 2.623", "Si 4.445 8.645 4.545", "Si -0.001 2.358 4.545", "Si 2.222 5.502 4.545", "Si -0.001 0.001 4.545", "Si 2.222 3.145 4.545", "Si 4.444 6.288 4.545", "Si 3.334 0.001 6.469", "Si 5.557 3.144 6.469", "Si 1.111 6.287 6.470", "Si 1.111 8.645 6.469", "Si 3.333 2.359 6.469", "Si 5.556 5.502 6.469", "Si -0.001 0.000 8.394", "Si 2.222 3.144 8.394", "Si 4.445 6.287 8.394", "Si 4.444 8.645 8.394", "Si -0.001 2.358 8.394", "Si 2.222 5.501 8.394", "Si 1.110 8.644 10.318", "Si 3.333 2.358 10.318", "Si 5.556 5.501 10.318", "Si 3.333 0.000 10.319", "Si 5.556 3.143 10.319", "Si 1.111 6.287 10.319", "Si 4.444 8.644 12.243", "Si -0.001 2.357 12.243", "Si 2.222 5.501 12.243", "Si 0.000 0.000 12.243", "Si 2.223 3.144 12.243", "Si 4.445 6.287 12.243", "Si 3.333 0.000 14.168", "Si 5.556 3.143 14.168", "Si 1.110 6.286 14.168", "Si 1.110 8.644 14.168", "Si 3.332 2.357 14.168", "Si 5.555 5.501 14.168", "Si -0.001 0.000 16.092", "Si 2.222 3.143 16.092", "Si 4.445 6.287 16.092", "Si 4.444 8.644 16.092", "Si -0.001 2.357 16.092", "Si 2.222 5.501 16.092", "Si 1.110 8.644 18.017", "Si 3.333 2.357 18.017", "Si 5.555 5.500 18.017", "Si 3.333 0.000 18.017", "Si 5.556 3.143 18.016", "Si 1.111 6.286 18.017", "Si 4.444 8.644 19.941", "Si -0.001 2.357 19.941", "Si 2.221 5.500 19.941", "Si -0.001 -0.001 19.941", "Si 2.222 3.143 19.941", "Si 4.444 6.286 19.941", "Si 3.334 0.000 21.865", "Si 5.556 3.143 21.866", "Si 1.110 6.287 21.866", "Si 1.111 8.644 21.865", "Si 3.334 2.357 21.865", "Si 5.556 5.500 21.865", "Si -0.004 0.001 23.787", "Si 2.219 3.144 23.787", "Si 4.442 6.288 23.787", "Si 4.447 8.641 23.787", "Si 0.001 2.354 23.787", "Si 2.224 5.498 23.788", "Si 1.119 8.637 25.697", "Si 3.342 2.350 25.696", "Si 5.565 5.492 25.696", "Si 3.324 0.006 25.696", "Si 5.546 3.148 25.696", "Si 1.101 6.293 25.696", "Ge 4.414 8.664 27.679", "Ge -0.031 2.378 27.678", "Ge 2.192 5.520 27.678", "Ge 0.029 -0.022 27.678", "Ge 2.251 3.121 27.678", "Ge 4.474 6.265 27.678", "Ge 3.356 -0.017 29.737", "Ge 5.579 3.126 29.737", "Ge 1.133 6.270 29.737", "Ge 1.086 8.660 29.737", "Ge 3.309 2.374 29.737", "Ge 5.531 5.516 29.737", "Ge 0.020 -0.015 31.788", "Ge 2.242 3.128 31.788", "Ge 4.465 6.271 31.787", "Ge 4.422 8.659 31.788", "Ge -0.024 2.372 31.788", "Ge 2.199 5.515 31.788", "Ge 1.089 8.659 33.836", "Ge 3.311 2.373 33.836", "Ge 5.534 5.515 33.836", "Ge 3.354 -0.014 33.837", "Ge 5.576 3.128 33.837", "Ge 1.131 6.272 33.836", "Ge 4.422 8.659 35.885", "Ge -0.023 2.372 35.886", "Ge 2.199 5.515 35.885", "Ge 0.019 -0.015 35.885", "Ge 2.242 3.128 35.885", "Ge 4.465 6.272 35.885", "Ge 3.354 -0.015 37.935", "Ge 5.577 3.128 37.935", "Ge 1.131 6.272 37.934", "Ge 1.089 8.659 37.934", "Ge 3.311 2.372 37.935", "Ge 5.533 5.516 37.934", "Ge 0.020 -0.015 39.984", "Ge 2.243 3.128 39.984", "Ge 4.465 6.272 39.984", "Ge 4.423 8.659 39.984", "Ge -0.023 2.372 39.984", "Ge 2.199 5.515 39.984", "Ge 1.089 8.659 42.033", "Ge 3.311 2.372 42.033", "Ge 5.534 5.515 42.033", "Ge 3.354 -0.015 42.033", "Ge 5.577 3.128 42.033", "Ge 1.131 6.272 42.033", "Ge 4.423 8.659 44.082", "Ge -0.022 2.372 44.082", "Ge 2.200 5.516 44.082", "Ge 0.021 -0.015 44.083", "Ge 2.243 3.128 44.082", "Ge 4.466 6.272 44.082", "Ge 3.355 -0.015 46.131", "Ge 5.578 3.128 46.132", "Ge 1.132 6.272 46.132", "Ge 1.090 8.659 46.132", "Ge 3.312 2.372 46.131", "Ge 5.534 5.515 46.131", "Ge 0.022 -0.014 48.181", "Ge 2.244 3.128 48.180", "Ge 4.466 6.272 48.180", "Ge 4.424 8.659 48.180", "Ge -0.021 2.373 48.180", "Ge 2.201 5.516 48.180", "Ge 1.091 8.659 50.229", "Ge 3.313 2.373 50.229", "Ge 5.535 5.516 50.229", "Ge 3.356 -0.015 50.229", "Ge 5.579 3.128 50.229", "Ge 1.133 6.271 50.229", "Ge 4.422 8.661 52.279", "Ge -0.023 2.374 52.279", "Ge 2.199 5.518 52.279", "Ge 0.024 -0.016 52.279", "Ge 2.247 3.127 52.279", "Ge 4.469 6.270 52.279", "Ge 3.365 -0.020 54.339", "Ge 5.587 3.122 54.339", "Ge 1.142 6.266 54.339", "Ge 1.082 8.665 54.339", "Ge 3.305 2.379 54.339", "Ge 5.527 5.522 54.339"], "doped": ["Si -0.012 0.007 0.720", "Si 2.211 3.151 0.720", "Si 4.434 6.294 0.720", "Si 4.455 8.636 0.720", "Si 0.009 2.350 0.720", "Si 2.232 5.493 0.720", "Si 1.114 8.641 2.622", "Si 3.337 2.355 2.622", "Si 5.559 5.498 2.622", "Si 3.329 0.003 2.622", "Si 5.552 3.146 2.622", "Si 1.107 6.289 2.622", "Si 4.445 8.643 4.537", "Si 0.000 2.356 4.537", "Si 2.223 5.500 4.537", "Si -0.002 0.001 4.537", "Si 2.220 3.144 4.537", "Si 4.443 6.287 4.537", "Si 3.332 0.001 6.455", "Si 5.555 3.144 6.455", "Si 1.109 6.287 6.455", "Si 1.111 8.643 6.455", "Si 3.334 2.357 6.455", "Si 5.556 5.500 6.455", "Si -0.002 0.001 8.373", "Si 2.221 3.144 8.373", "Si 4.444 6.287 8.373", "Si 4.445 8.643 8.373", "Si 0.000 2.357 8.373", "Si 2.222 5.500 8.373", "Si 1.111 8.643 10.291", "Si 3.334 2.357 10.291", "Si 5.556 5.500 10.291", "Si 3.332 0.001 10.291", "Si 5.555 3.144 10.291", "Si 1.109 6.287 10.291", "Si 4.445 8.643 12.208", "Si 0.000 2.357 12.209", "Si 2.222 5.500 12.209", "Si -0.002 0.001 12.209", "Si 2.221 3.144 12.209", "Si 4.443 6.287 12.209", "Si 3.332 0.001 14.125", "Si 5.555 3.144 14.127", "Si 1.109 6.288 14.127", "Si 1.111 8.644 14.126", "Si 3.334 2.357 14.127", "Si 5.556 5.500 14.127", "Si -0.002 0.001 16.044", "Si 2.220 3.145 16.045", "Si 4.443 6.287 16.045", "Si 4.445 8.643 16.042", "Si 0.000 2.357 16.045", "Si 2.222 5.500 16.046", "Si 1.111 8.644 17.961", "Si 3.334 2.358 17.964", "Si 5.556 5.500 17.964", "Si 3.331 0.001 17.958", "Si 5.555 3.144 17.964", "Si 1.109 6.287 17.964", "Si 4.445 8.643 19.872", "Si 0.000 2.357 19.882", "Si 2.222 5.501 19.883", "Si -0.003 0.001 19.878", "Si 2.221 3.145 19.883", "Si 4.443 6.287 19.882", "Si 3.329 0.002 21.785", "Si 5.555 3.145 21.802", "Si 1.107 6.289 21.802", "Si 1.110 8.644 21.795", "Si 3.335 2.357 21.801", "Si 5.556 5.499 21.801", "Si -0.008 0.005 23.709", "Si 2.217 3.149 23.717", "Si 4.441 6.285 23.720", "Si 4.451 8.636 23.691", "Si 0.001 2.357 23.722", "Si 2.224 5.499 23.719", "Si 1.112 8.626 25.606", "Si 3.340 2.366 25.627", "Si 5.568 5.494 25.627", "Si 3.297 0.028 25.558", "Si 5.548 3.150 25.632", "Si 1.105 6.288 25.628", "Ge 4.368 8.706 27.528", "Ge -0.024 2.365 27.609", "Ge 2.185 5.525 27.621", "Ge 0.066 -0.030 27.602", "Ge 2.255 3.126 27.619", "Ge 4.479 6.228 27.620", "Ge 3.401 0.096 29.732", "Ge 5.614 2.980 29.726", "Ge 1.186 6.233 29.728", "Ge 1.213 8.693 29.730", "Ge 3.276 2.465 29.726", "Ge 5.558 5.339 29.730", "Ge 0.057 -0.027 31.849", "Ge 2.247 3.132 31.825", "Ge 4.474 6.237 31.831", "Ge 4.372 8.703 31.932", "Ge -0.016 2.359 31.836", "Ge 2.195 5.520 31.826", "Ge 1.076 8.648 33.916", "Ge 3.308 2.395 33.890", "Ge 5.539 5.519 33.894", "Ge 3.328 0.008 33.977", "Ge 5.584 3.126 33.886", "Ge 1.143 6.263 33.891", "Ge 4.429 8.652 35.987", "Ge -0.024 2.376 35.943", "Ge 2.200 5.518 35.949", "Ge 0.021 -0.012 35.962", "Ge 2.244 3.131 35.948", "Ge 4.469 6.265 35.947", "Ge 3.353 -0.013 38.020", "Ge 5.579 3.127 37.995", "Ge 1.133 6.273 37.997", "Ge 1.088 8.660 38.007", "Ge 3.312 2.374 37.996", "Ge 5.535 5.515 37.997", "Ge 0.020 -0.014 40.051", "Ge 2.244 3.129 40.042", "Ge 4.467 6.271 40.044", "Ge 4.424 8.658 40.058", "Ge -0.022 2.373 40.042", "Ge 2.201 5.516 40.043", "Ge 1.090 8.659 42.093", "Ge 3.312 2.373 42.088", "Ge 5.535 5.515 42.088", "Ge 3.353 -0.014 42.098", "Ge 5.577 3.129 42.087", "Ge 1.132 6.272 42.088", "Ge 4.424 8.659 44.138", "Ge -0.022 2.372 44.131", "Ge 2.201 5.516 44.132", "Ge 0.020 -0.014 44.135", "Ge 2.242 3.130 44.131", "Ge 4.465 6.272 44.132", "Ge 3.353 -0.014 46.178", "Ge 5.576 3.129 46.174", "Ge 1.131 6.273 46.174", "Ge 1.090 8.659 46.177", "Ge 3.312 2.372 46.174", "Ge 5.535 5.515 46.174", "Ge 0.019 -0.014 48.218", "Ge 2.242 3.130 48.216", "Ge 4.465 6.273 48.216", "Ge 4.424 8.659 48.219", "Ge -0.022 2.372 48.216", "Ge 2.201 5.515 48.216", "Ge 1.090 8.659 50.258", "Ge 3.312 2.372 50.257", "Ge 5.535 5.515 50.257", "Ge 3.353 -0.014 50.259", "Ge 5.576 3.129 50.257", "Ge 1.130 6.273 50.257", "Ge 4.422 8.660 52.301", "Ge -0.024 2.373 52.300", "Ge 2.199 5.517 52.300", "Ge 0.021 -0.016 52.301", "Ge 2.244 3.128 52.300", "Ge 4.467 6.271 52.300", "Ge 3.361 -0.020 54.352", "Ge 5.584 3.123 54.352", "Ge 1.139 6.266 54.352", "Ge 1.082 8.664 54.352", "Ge 3.304 2.378 54.352", "Ge 5.527 5.521 54.352", "Na 5.486 7.872 29.726"]}, "run_times": ["r²SCAN relaxation in our DFT code, 23 runs (168 to 169 atoms): 146 to 627 s each on 16 vCPUs (AMD EPYC, Intel Xeon).", "search of the dopant's sites with the learned potential PET-MAD (168 atoms): 439 s on 16 vCPUs (AMD EPYC).", "r²SCAN single point in our DFT code, 14 runs (2 to 169 atoms): 10 to 304 s each on 16 vCPUs (AMD EPYC, Intel Xeon).", "r²SCAN relaxation in our DFT code, 10 runs (169 to 337 atoms): 156 to 820 s each on 32 vCPUs (AMD EPYC).", "r²SCAN single point in our DFT code, 11 runs (168 to 337 atoms): 218 to 723 s each on 32 vCPUs (AMD EPYC).", "HSE06 single point in our DFT code, 5 runs (168 to 169 atoms): 191 to 248 s each on 60 vCPUs (AMD EPYC, Intel Xeon).", "HSE06 single point in our DFT code, 5 runs (168 to 169 atoms): 98 to 130 s each on 32 vCPUs (AMD EPYC).", "r²SCAN band edges of a bulk crystal in our DFT code, 4 runs (2 atoms): 4 to 11 s each on 16 vCPUs (AMD EPYC).", "HSE06 band edges of a bulk crystal in our DFT code, 2 runs (2 atoms): 6 to 9 s each on 16 vCPUs (AMD EPYC)."]}